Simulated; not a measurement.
{"molecule": "BMe(OH)", "what": "The cross section and rate for the ionisation of hydroxo(methyl)boron by electrons, with its polarisability, in the gas", "formula": "CH4BO", "ligands": {"Me": "methyl", "OH": "hydroxo"}, "about": "Each species is calculated as one molecule in vacuum, in its lowest form found. Molecules are chosen to fill series, and some have never been made.", "series": ["The ions of MMe(OH), in the gas", "The ions of B(OH)X, in the gas", "The ions of BMeX, in the gas", "The ions of BMeₙ(OH), in the gas", "The ions of BMe₂₋ₙ(OH)ₙ, in the gas", "The ions of BMe(OH)ₙ, in the gas"], "method": {"structure": "The lowest form found of the neutral, a doublet, from starts that the learned potential OrbMol-v2 proposed. It was relaxed in ωB97X-D3(BJ), in PySCF.", "cross_section": "The binary-encounter-Bethe (BEB) model of Kim and Rudd (Phys. Rev. A 50, 3954), a formula with no fitted constant, on the binding and kinetic energies of Hartree–Fock orbitals from PySCF 2.15.1. Those are in def2-TZVP. The level with the largest share (100%) of the orbital that ωB97X-D3(BJ)'s ion lacks is moved to ωB97M-V's vertical ionisation energy, as is any that lies above that, and the others keep Hartree–Fock's energies, which are often too deep. The rates depend strongly on those levels, so they're rougher than the peak. It's the total over all the ions that a collision gives, but leaves out excitation followed by autoionisation. Orbitals of like energies are listed together.", "on_G₀W₀'s_levels": "The same sum, on ωB97X-D3(BJ)'s orbitals in that basis, with their binding energies from PySCF's G₀W₀ (density-fitted, by analytic continuation), and with no level moved. Each estimates a band of the photoelectron spectrum, without spin–orbit coupling, though beyond about 20 eV a real band often breaks up into satellites. Levels that DFT puts deeper than 40 eV only keep DFT's energies, and are marked so. A level's make-up is Löwdin's, in the free atoms' orbitals. Each spin has levels of its own, which only roughly stand for the ion's multiplets.", "dipole_and_polarisability": "ωB97M-V without its VV10 term, in PySCF, with all electrons in x2c-TZVPPall and diffuse functions. The polarisability is the electronic part alone, from the dipole in small static fields."}, "checks_against_measurements": ["On 13 measured peak cross sections of main-group molecules (etchants, CO2 and halides of Si, Ga, Ge and Sn), BEB on Hartree–Fock's levels is off by a mean of 1.54 Å² (20.6%), and it misses the limits that were set beforehand (20% in values, 50% in their differences, and 85% of those with the right sign). Its mean signed error is -9.8%, and its largest is 3.71 Å². Its differences between related molecules are 38% off, and 10 of the 11 that are clearly not zero have the right sign. On those 13, BEB on G₀W₀'s levels is off by 22.7%, and misses the limits too. On 7 more (alcohols, oxides of nitrogen and C2H2), which are too few to judge, the two are off by 12.5% and 20.6%, or 16.1% and 19.5% with a rough value for SiMe4.", "The rates, and the cross sections away from the peak, aren't checked.", "On 240 measured photoelectron bands up to 20 eV, of 50 small closed-shell molecules with no metal (matched in order), G₀W₀ is off by a mean of 0.24 eV (1.6%) and at most 1.0 eV, which passes the limit of 3% that was set beforehand. On 58 measured first bands of closed shells, many with heavy atoms, G₀W₀ is off by a mean of 0.15 eV (1.3%) and at most 0.5 eV, which passes the limit of 3% that was set beforehand. Radicals' aren't checked.", "On 16 measured polarisabilities (of hydrides, halides, three metallocenes and OsO4), ωB97M-V is off by a mean of 0.31 Å³ (3.6%), which passes the limit of 6% that was set beforehand, as do its trends. It had no case like this one, so this counts as unchecked."], "vertical_ionisation_energy_eV": {"ωB97M-V": 7.58, "PBE0-D3(BJ)": 7.82, "r²SCAN-D4": 7.82, "B2GP-PLYP-D3(BJ)": 7.7, "CCSD(T)": 7.7}, "Hartree–Fock_orbitals_[binding_eV,kinetic_eV,electrons]": [[8.7, 30.0, 1, "moved to the ionisation energy"], [13.8, 34.3, 1], [14.4, 33.4, 1], [14.4, 42.9, 2], [14.9, 27.4, 1], [15.3, 30.3, 1], [15.4, 38.6, 2], [16.1, 58.1, 1], [17.2, 54.2, 1], [20.6, 51.4, 2], [25.8, 33.9, 2], [37.5, 72.8, 2], [207.5, 296.7, 2], [304.7, 435.8, 2], [560.1, 794.4, 2]], "BEB_cross_section_Å²": {"8 eV": 0.0549, "10 eV": 0.328, "12 eV": 0.57, "15 eV": 0.928, "20 eV": 2.27, "30 eV": 4.36, "50 eV": 6.15, "70 eV": 6.6, "100 eV": 6.49, "200 eV": 5.23, "500 eV": 3.11, "1000 eV": 1.9}, "its_peak": {"eV": 78, "Å²": 6.62}, "BEB_rate_coefficient_for_Maxwellian_electrons_m³_per_s": {"kT = 2 eV": {"value": 3.3e-16, "with_the_methods'_highest_and_lowest_ionisation_energies": [2.8e-16, 3.3e-16]}, "kT = 3 eV": {"value": 1.8e-15, "with_the_methods'_highest_and_lowest_ionisation_energies": [1.6e-15, 1.8e-15]}, "kT = 5 eV": {"value": 9.4e-15, "with_the_methods'_highest_and_lowest_ionisation_energies": [8.9e-15, 9.4e-15]}, "kT = 10 eV": {"value": 4.5e-14, "with_the_methods'_highest_and_lowest_ionisation_energies": [4.4e-14, 4.5e-14]}}, "on_G₀W₀'s_levels": {"G₀W₀_levels_[binding_eV,kinetic_eV,electrons,make-up]": [[7.9, 30.7, 1, "49% B 2p, 23% B 2s"], [13.2, 35.3, 1, "58% C 2p"], [13.5, 50.2, 2, "66% O 2p"], [13.6, 34.9, 1, "57% C 2p"], [14.3, 33.8, 2, "48% C 2p, 26% H 1s"], [14.6, 32.2, 2, "42% C 2p, 24% H 1s"], [14.9, 53.3, 1, "68% O 2p"], [15.5, 51.8, 1, "62% O 2p"], [19.4, 52.3, 2, "66% O 2p"], [23.0, 34.8, 2, "49% C 2s, 32% H 1s"], [32.5, 73.6, 2, "70% O 2s"], [187.2, 296.3, 2, "99% B 1s", "DFT's"], [278.9, 435.4, 2, "99% C 1s", "DFT's"], [523.8, 793.8, 2, "100% O 1s", "DFT's"]], "BEB_cross_section_Å²": {"8 eV": 0.0135, "10 eV": 0.259, "12 eV": 0.484, "15 eV": 0.979, "20 eV": 2.52, "30 eV": 4.79, "50 eV": 6.69, "70 eV": 7.14, "100 eV": 7.0, "200 eV": 5.62, "500 eV": 3.33, "1000 eV": 2.03}, "its_peak": {"eV": 76, "Å²": 7.16}, "BEB_rate_coefficient_for_Maxwellian_electrons_m³_per_s": {"kT = 2 eV": 2.9e-16, "kT = 3 eV": 1.7e-15, "kT = 5 eV": 9.8e-15, "kT = 10 eV": 4.9e-14}, "agreement": "Its first level, at 7.88 eV, is 4% above ωB97M-V's vertical ionisation energy. Its peak is 8% above that on Hartree–Fock's levels, and its rate at kT = 3 eV is 4% below theirs."}, "in_ωB97M-V": {"dipole_moment_D": 0.61, "mean_polarisability_Å³": 5.81}, "atoms_in_ωB97X-D3(BJ)_Å": "B 0.000 0.000 0.000; C 0.476 -0.430 -1.428; H -0.384 -0.554 -2.093; H 1.045 -1.366 -1.402; H 1.098 0.353 -1.871; O 0.278 -0.702 1.117; H -0.080 -0.317 1.922", "run_times": ["ωB97X-D3(BJ) relaxations of a neutral species, with its vibrations, and its single points in four functionals and with spin–orbit coupling, and its ions at that structure, its Hartree–Fock orbitals and its dipole in small fields, in PySCF (7 atoms): 232 s on 4 vCPUs (AMD EPYC).", "ωB97X-D3(BJ) single points of a neutral and its cation, with the neutral's Hartree–Fock orbitals and G0W0 levels, in PySCF (7 atoms): 15 s on 4 vCPUs (AMD EPYC)."]}